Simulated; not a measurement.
{"formula": "Ba3(BO3)P", "space_group": "P6_3/mmc", "property": "point defect", "of": {"defect": "O on P's site"}, "method": {"name": "DD-RSH-CAM supercell at one k-point, with the atoms held where r²SCAN left them after a search in PBEsol, and corrected for its size", "program": "VASP 6.6.1, with our DFT code for the band gap and the permittivities, and pydefect 0.10.1 for the correction", "known_error": "This sort of defect wasn't checked systematically, but donors' levels deeper than 0.1 eV were 0.4 eV from measured ones on average, and anion vacancies' 0.2 eV."}, "notes": ["Charges from +1 to −1 were calculated, in a supercell of 48 atoms whose images lie 9.6 Å apart. There, at one mean-value k-point, away from Γ, VASP relaxed 13 defect structures with PBEsol, and then, with r²SCAN, the best at each charge that the defect held. A relaxation stops, often at its first step in the second functional, once it is predicted to gain under 4 meV more in the first or 8 meV in the second, and that gain is counted. One that runs out of steps may have up to 50 meV left. The size correction (after Kumagai and Oba) uses a static permittivity of 14.5 to 15.4 by axis.", "In our tests on nine oxides of Zn, Cd or main-group metals, DD-RSH-CAM's gap was always wider than the measured one, by 0.7 eV on average. So this gap may be too wide, and levels may lie nearer one edge or both than is given.", "The remaining notes are on the crystal's structure and ground state.", "The gap in r²SCAN is typically 20 to 30% too narrow, by our tests."], "caution": "Some of these results are doubtful; see the notes after them.", "structure": {"cell": {"a": 5.515, "c": 13.615}, "sites": [["Ba", "2b", 0, 0, 0.25], ["Ba", "4f", "1/3", "2/3", 0.5989], ["B", "2c", "1/3", "2/3", 0.25], ["P", "2a", 0, 0, 0], ["O", "6h", 0.4785, 0.957, 0.25]], "relaxed_in": "r²SCAN", "starting_structure": "a measured one from the Crystallography Open Database"}, "values": {"host_band_gap_eV": 2.88, "stable_charges": [1, 0, -1], "transition_levels": [{"charges": "+1/0", "above_valence_band_eV": 1.65, "below_conduction_band_eV": 1.23}, {"charges": "0/-1", "above_valence_band_eV": 2.29, "below_conduction_band_eV": 0.59}]}, "ground_state": {"method": "r²SCAN", "program": "our DFT code", "energy_above_hull_meV_per_atom": 0, "magnetic_order": "none"}, "notes_on_the_results": {"notes": ["VASP then ran DD-RSH-CAM on three of the defect's structures and on the perfect cell, with the atoms held. Those are the states that were stable in r²SCAN or might become so, and the hybrid hasn't tested any other charge. The valence-band top is the perfect cell's highest level, moved by r²SCAN's step from its k-point to the true top, and the gap of 2.9 eV is DD-RSH-CAM's by our DFT code. DD-RSH-CAM's share of exact exchange falls from 100% at short range to 21% at long range, which is the inverse of the crystal's electronic permittivity, and is half way between at 0.4 Å.", "As the Fermi level rises through the gap, the defect's charge goes from +1 to 0, then −1. (+1/0) lies 1.65 eV above the valence-band top and 1.23 eV below the conduction-band bottom. (0/−1) lies 2.29 eV above the valence-band top and 0.59 eV below the conduction-band bottom.", "Counting from the valence-band top, the study from r²SCAN's energies, in HSE06's gap of 2.3 eV, has (+1/0) at 1.34 eV; (0/−1) at 2.00 eV. That puts (+1/0) 0.92 eV and (0/−1) 0.27 eV below HSE06's conduction-band bottom.", "At a charge of +1, it has 4 Ba at 2.71 to 2.86 Å, where P had 8 Ba at 3.40 to 3.46 Å (of which 4 Ba are now 4.29 to 4.47 Å away), and lies 1.2 Å off the site. At a charge of 0, with one unpaired electron and 74% of the atoms' spin on one O and three Ba, it has 4 Ba at 2.55 to 2.84 Å, where P had 8 Ba at 3.40 to 3.46 Å (of which 4 Ba are now 4.60 to 4.85 Å away), and lies 1.8 Å off the site. At a charge of −1, it has 4 Ba at 2.44 to 3.11 Å and 1 B at 2.82 Å, where P had 8 Ba at 3.40 to 3.46 Å (of which 4 Ba are now 3.97 to 5.32 Å away), and lies 2.4 Å off the site.", "At a charge of −1 it has moved so far that it is really an interstitial beside a vacancy. Only the nearest neighbours are listed, so longer bonds may be left out."]}, "run_times": {"this_property": ["Our DFT code, r²SCAN DFPT permittivity and Born charges with their ground state (16 atoms, 50 k-points, further k-points of its own for the field's response): 30 s on 16 vCPUs (AMD EPYC).", "Our DFT code, RPA@r²SCAN dielectric matrix at one q-point with its ground state (16 atoms, 4 k-points, 1,496 empty bands, 150 eV screening cutoff): 76 s on 16 vCPUs (Intel Xeon).", "Our DFT code, DD-RSH-CAM single point (16 atoms, 32 k-points): 41 s on 16 vCPUs (AMD EPYC).", "Our DFT code, DD-RSH-CAM's screened stand-in single point with band energies (16 atoms, 32 k-points, bands at 1 k-point): 53 s on 16 vCPUs (AMD EPYC).", "Our DFT code, r²SCAN single point (16 atoms, 32 k-points): 7 s on 4 vCPUs (AMD EPYC).", "Our DFT code, HSE06 single point with band energies (16 atoms, 32 k-points, bands at 1 k-point): 40 s on 16 vCPUs (AMD EPYC).", "Our DFT code, r²SCAN single point with band energies (16 atoms, 81 k-points, bands at 4 k-points): 11 s on 4 vCPUs (AMD EPYC).", "Our DFT code, r²SCAN DFPT Γ-point phonons, permittivity and Born charges with their ground state (16 atoms, 50 k-points, further k-points of its own for the field's response): 51 s on 16 vCPUs (AMD EPYC).", "pydefect, finite-size charge corrections, 14 runs: 2 s each on 4 vCPUs, summing to 28 s.", "Its runs, timed or not, include those on the perfect crystal, and the semilocal search for the defect's structures."]}}